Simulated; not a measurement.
{"formula": "Cs4UO5", "space_group": "I4/m", "property": "electric field gradients and quadrupole couplings", "method": {"name": "r²SCAN", "program": "dft", "known_error": "In our tests on 74 crystals, 83 quadrupole couplings of various elements lay typically 10% from the measured ones, and within 25% four times in five, though small ones can be far off."}, "notes": ["The gradients are for atoms at rest. Vzz is the tensor's principal value of largest size. A coupling is the size of eQVzz/h, for the isotope's tabulated quadrupole moment Q (Stone, IAEA, INDC(NDS)-0833, 2021). A site's number counts its element's sites in the structure's order. The gradients are calculated with harder PAW data than usual, which can change the gradients at elements other than U by about a tenth.", "Spin–orbit coupling is left out, which can move the gradients at and beside U. In our tests it moved some heavy elements' by next to nothing, and Bi's in Bi₂Se₃ by over half.", "The remaining notes are on the crystal's structure and ground state.", "Where empty 5f levels set the gap, that in r²SCAN can be far narrower than a hybrid functional's, and we haven't tested it against measurement.", "With spin–orbit coupling a gap in r²SCAN is usually too narrow, so it needn't be nearer the real one than the gap without."], "values": {"sites": {"Cs": {"Vzz_1e21_V_per_m2": 18.1, "asymmetry": 0.09, "isotope": "133Cs", "quadrupole_coupling_size_MHz": 1.5, "highest_NQR_line_MHz": 0.321}, "U": {"Vzz_1e21_V_per_m2": 33.7, "asymmetry": 0.0, "Vzz_axis": "along c"}, "O1": {"Vzz_1e21_V_per_m2": 3.02, "asymmetry": 0.0, "isotope": "17O", "quadrupole_coupling_size_MHz": 1.87, "highest_NQR_line_MHz": 0.561}, "O2": {"Vzz_1e21_V_per_m2": -1.73, "asymmetry": 0.76, "isotope": "17O", "quadrupole_coupling_size_MHz": 1.07, "highest_NQR_line_MHz": 0.294}}}, "structure": {"cell": {"a": 9.639, "c": 5.095}, "sites": [["Cs", "8h", 0.1938, 0.3899, 0], ["U", "2a", 0, 0, 0], ["O", "2b", 0, 0, 0.5], ["O", "8h", 0.0716, 0.8051, 0]], "relaxed_in": "r²SCAN", "starting_structure": "a guess, made by putting other elements into another crystal's structure, and relaxing or resizing it with learned potentials"}, "ground_state": {"method": "r²SCAN", "program": "dft", "energy_above_hull_meV_per_atom": 81, "magnetic_order": "none"}, "notes_on_the_results": {"notes": ["The remaining notes are on the crystal's structure and ground state.", "The crystal lies 81 meV per atom above another structure of this formula, one from our own calculations in space group I4/m too but with its atoms arranged differently."]}, "run_times": {"this_property": ["r²SCAN single point with electric field gradients (10 atoms, 160 k-points, 800 eV cutoff): 59 s on 4 vCPUs (Intel Xeon)."]}}